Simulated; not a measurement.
{"molecule": "NbF3", "what": "The cross section and rate for the ionisation of niobium trifluoride by electrons, with its polarisability, in the gas", "formula": "F3Nb", "about": "Each species is calculated as one molecule in vacuum, in its lowest form found. Molecules are chosen to fill series, and some have never been made.", "series": ["The ions of MF3, in the gas", "The ions of NbX3, in the gas", "The ions of NbFₙ, in the gas", "The ions of NbF3Clₙ, in the gas", "The ions of NbF₃₋ₙClₙ, in the gas"], "method": {"structure": "The lowest form found of the neutral, a triplet, from starts that the learned potential OrbMol-v2 proposed. It was relaxed in ωB97X-D3(BJ), in PySCF.", "cross_section": "The binary-encounter-Bethe (BEB) model of Kim and Rudd (Phys. Rev. A 50, 3954), a formula with no fitted constant, on the binding and kinetic energies of Hartree–Fock orbitals from PySCF 2.15.1. Those are in def2-TZVP. The level with the largest share (100%) of the orbital that ωB97X-D3(BJ)'s ion lacks is moved to ωB97M-V's vertical ionisation energy, as is any that lies above that, and the others keep Hartree–Fock's energies, which are often too deep. The rates depend strongly on those levels, so they're rougher than the peak. It's the total over all the ions that a collision gives, but leaves out excitation followed by autoionisation. Orbitals of like energies are listed together. Atoms beyond Ne have that basis uncontracted, and SBKJC core potentials, after Huo and Kim (Chem. Phys. Lett. 319, 576). Ionisation from those cores is left out.", "on_G₀W₀'s_levels": "The same sum, on ωB97X-D3(BJ)'s orbitals in that basis, with their binding energies from PySCF's G₀W₀ (density-fitted, by analytic continuation), and with no level moved. Each estimates a band of the photoelectron spectrum, without spin–orbit coupling, though beyond about 20 eV a real band often breaks up into satellites. Levels that DFT puts deeper than 40 eV only keep DFT's energies, and are marked so. A level's make-up is Löwdin's, in the free atoms' orbitals. Each spin has levels of its own, which only roughly stand for the ion's multiplets.", "dipole_and_polarisability": "ωB97M-V without its VV10 term, in PySCF, with all electrons in x2c-TZVPPall and diffuse functions. The polarisability is the electronic part alone, from the dipole in small static fields."}, "checks_against_measurements": ["On 1 measured peak cross section of a transition metal's compound, BEB on Hartree–Fock's levels is off by 0.30 Å² (2.0%), but that is too few to judge. BEB on G₀W₀'s levels is off by 9.7%.", "The rates, and the cross sections away from the peak, aren't checked.", "On 23 measured first photoelectron bands of transition metals' compounds (mostly closed shells), G₀W₀ is off by a mean of 0.25 eV (2.6%) and at most 0.7 eV, which passes the limit of 5% that was set beforehand. Their deeper levels aren't checked.", "On 16 measured polarisabilities (of hydrides, halides, three metallocenes and OsO4), ωB97M-V is off by a mean of 0.31 Å³ (3.6%), which passes the limit of 6% that was set beforehand, as do its trends. It had no case like this one, so this counts as unchecked."], "doubts": ["Some of these results are doubtful; see the notes after them."], "vertical_ionisation_energy_eV": {"ωB97M-V": 8.75, "PBE0-D3(BJ)": 8.8, "r²SCAN-D4": 8.57, "B2GP-PLYP-D3(BJ)": 8.67, "CCSD(T)": 8.71}, "Hartree–Fock_orbitals_[binding_eV,kinetic_eV,electrons]": [[10.4, 40.0, 1], [10.8, 61.4, 1, "moved to the ionisation energy"], [16.9, 83.0, 5], [17.2, 81.9, 2], [17.4, 83.3, 2], [18.0, 78.2, 5], [18.7, 77.6, 2], [19.1, 80.5, 2], [40.9, 103.4, 4], [42.4, 105.0, 2], [45.4, 46.9, 1], [47.5, 51.7, 1], [48.9, 51.6, 1], [50.1, 47.4, 3], [76.4, 31.1, 1], [78.7, 30.8, 1], [715.0, 1013.4, 6]], "BEB_cross_section_Å²": {"10 eV": 0.0728, "12 eV": 0.276, "15 eV": 0.586, "20 eV": 1.37, "30 eV": 3.39, "50 eV": 5.43, "70 eV": 6.35, "100 eV": 6.78, "200 eV": 6.18, "500 eV": 4.07, "1000 eV": 2.59}, "its_peak": {"eV": 110, "Å²": 6.8}, "BEB_rate_coefficient_for_Maxwellian_electrons_m³_per_s": {"kT = 2 eV": {"value": 1.3e-16, "with_the_methods'_highest_and_lowest_ionisation_energies": [1.3e-16, 1.4e-16]}, "kT = 3 eV": {"value": 9.1e-16, "with_the_methods'_highest_and_lowest_ionisation_energies": [9e-16, 9.6e-16]}, "kT = 5 eV": {"value": 5.8e-15, "with_the_methods'_highest_and_lowest_ionisation_energies": [5.8e-15, 6e-15]}, "kT = 10 eV": {"value": 3.4e-14, "with_the_methods'_highest_and_lowest_ionisation_energies": [3.4e-14, 3.4e-14]}}, "on_G₀W₀'s_levels": {"G₀W₀_levels_[binding_eV,kinetic_eV,electrons,make-up]": [[8.6, 61.1, 1, "80% Nb 4d"], [9.1, 37.9, 1, "68% Nb 4d, 23% Nb 5s"], [14.8, 83.3, 5, "96% F 2p"], [15.2, 85.0, 3, "97% F 2p"], [15.3, 86.5, 1, "97% F 2p"], [15.6, 78.2, 2, "86% F 2p"], [15.9, 78.8, 3, "88% F 2p"], [16.6, 78.6, 3, "83% F 2p"], [16.9, 80.0, 1, "83% F 2p"], [35.5, 107.7, 4, "88% F 2s"], [36.6, 106.8, 2, "88% F 2s"], [41.6, 46.3, 1, "100% Nb 4p", "DFT's"], [42.7, 47.0, 1, "91% Nb 4p", "DFT's"], [44.0, 46.4, 4, "93% Nb 4p", "DFT's"], [68.3, 31.1, 2, "98% Nb 4s", "DFT's"], [673.6, 1012.9, 6, "100% F 1s", "DFT's"]], "BEB_cross_section_Å²": {"10 eV": 0.156, "12 eV": 0.434, "15 eV": 0.803, "20 eV": 2.26, "30 eV": 4.61, "50 eV": 6.91, "70 eV": 7.87, "100 eV": 8.23, "200 eV": 7.33, "500 eV": 4.75, "1000 eV": 3.0}, "its_peak": {"eV": 102, "Å²": 8.23}, "BEB_rate_coefficient_for_Maxwellian_electrons_m³_per_s": {"kT = 2 eV": 2.1e-16, "kT = 3 eV": 1.4e-15, "kT = 5 eV": 8.8e-15, "kT = 10 eV": 4.7e-14}, "agreement": "Its first level, at 8.59 eV, is 2% below ωB97M-V's vertical ionisation energy. Its peak is 21% above that on Hartree–Fock's levels, and its rate at kT = 3 eV is 58% above theirs."}, "in_ωB97M-V": {"dipole_moment_D": 1.14, "mean_polarisability_Å³": 5.96}, "atoms_in_ωB97X-D3(BJ)_Å": "Nb 0.000 0.000 0.000; F -0.391 0.868 -1.601; F -1.152 -0.270 1.470; F 1.633 -0.801 0.503", "notes_on_the_results": {"doubts": ["The singlet of NbF3 lies too close to its triplet to be sure of its spin."]}, "run_times": ["ωB97X-D3(BJ) relaxations of a neutral species, with its vibrations, and its single points in four functionals and with spin–orbit coupling, and its ions at that structure, its Hartree–Fock orbitals and its dipole in small fields, in PySCF (4 atoms): 344 s on 4 vCPUs (AMD EPYC).", "ωB97X-D3(BJ) single points of a neutral and its cation, with the neutral's Hartree–Fock orbitals and G0W0 levels, in PySCF (4 atoms): 38 s on 4 vCPUs (AMD EPYC)."]}